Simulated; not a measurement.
{"formula": "Ra2CePtO6", "space_group": "Fm-3m", "property": "band gap", "method": {"name": "HSE06, without phonons or spin–orbit coupling, but for the values that name the coupling", "program": "dft", "known_error": "In our three tests on gaps that end in an empty f level, HSE06 without spin–orbit coupling lay 0 to 1.1 eV above the measured optical gap."}, "notes": ["If this gap lies between the filled and the empty d levels of Pt, excitations within that shell can absorb light far below it.", "HSE06's band edges were sought on its k-mesh, at points where the ground state's bands lie at or near their edges, and where its own levels pointed to a narrower gap. So a place that symmetry doesn't fix is usually taken from those bands, and is only rough.", "The change that spin–orbit coupling makes to the gap is from HSE06 made self-consistent with it.", "Coordinates of k are in the reciprocal axes of the conventional cell.", "The remaining notes are on the crystal's structure and ground state.", "Nearly all the compounds of Ra from which the hull is built are copies of like elements' compounds, so a missing competing phase is likelier than usual."], "values": {"band_gap_eV": 3.04, "gap_type": "indirect", "valence_top_at": "X", "conduction_bottom_at": "near k = (0.5, 0.5, 0)", "least_direct_gap_eV": 3.12, "least_direct_gap_at": "W", "band_gap_with_spin_orbit_eV": 2.85, "least_direct_gap_with_spin_orbit_eV": 2.88}, "structure": {"cell": {"a": 8.517}, "sites": [["Ra", "8c", 0.25, 0.25, 0.25], ["Ce", "4a", 0, 0, 0], ["Pt", "4b", 0.5, 0.5, 0.5], ["O", "24e", 0.2615, 0, 0]], "relaxed_in": "r²SCAN", "starting_structure": "a guess, made by putting other elements into another crystal's structure, with its cell estimated from like compounds, by learned potentials and a fit to DFT's volumes"}, "ground_state": {"method": "r²SCAN", "program": "dft", "energy_above_hull_meV_per_atom": 0, "band_gap_eV": 1.56, "band_gap_with_spin_orbit_eV": 1.32, "magnetic_order": "none"}, "run_times": {"this_property": ["HSE06 single point (10 atoms, 4×4×4 k-mesh): 22 s on 16 vCPUs (Intel Xeon).", "HSE06 single point with band energies (10 atoms, 3×3×3 k-mesh, bands at 3 k-points): 47 s on 16 vCPUs (Intel Xeon).", "HSE06+SOC single point with band energies (10 atoms, 3×3×3 k-mesh, bands at 3 k-points): 2.5 min on 32 vCPUs (AMD EPYC).", "Together these used 97 vCPU-minutes."]}}